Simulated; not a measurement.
{"material": "amorphous SiO₂/largely crystalline HfO₂ with an oxide layer of 75% Tl and 25% Sc", "family": "dipole layers between amorphous silica and largely crystalline hafnia", "design": {"dopant": "Sc", "codopant": "Tl", "share": 75}, "added_cations_1e14_per_cm2": {"Sc": 1.81, "Tl": 5.44}, "method": "Learned potentials made this structure. NEP89 quenched the two films, and PET-MAD relaxed them, and then, with every mass set to 25 u, melted the middle of the stack at 5000 K, held it at 3200 K for 4.5 ps, cooled it to 1400 K in 9 ps and then to 100 K, and relaxed it. r²SCAN at 500 eV (PAW, Γ point, dipole correction) then relaxed it for up to 12 steps, towards 0.12 eV/Å. Atoms tagged 0 stayed where the potentials put them, and those tagged 2 moved as one body. The undoped stacks' and crystalline oxides' values were calculated beforehand in the DFT code, with the same PAW files. A threshold shift is the vacuum step of a blank, which is the same stack with a layer of HfO₂, less this stack's.", "check_against_measurements": "This method missed its check: for six elements, differences between mean shifts were 0.32 V off, where 0.25 was allowed and predicting no change gives 0.44. That supports a large change's direction, and not its size. The other quantities are unchecked. Measured with Sc alone, in other stacks: −0.05 V for a whole film of its oxide, with fixed charge taken out (Adachi et al., ECS Transactions 11(4), 157, 2007). No measured shift was compared for Tl.", "limits": "There is no silicon channel, gate metal or fixed charge, and the layer was put at the interface by hand. The potentials have no explicit long-range electrostatics. PET-MAD's energies favour large dipoles more than r²SCAN's do, so it probably exaggerates differences between layers. The slab's free faces can set its gap. The melt's height is fixed by an assumed volume for each oxide, which the added thickness mostly repeats.", "note": "This is one small glass. Its step scatters from glass to glass by 0.6 to 1.2 V, depending on the layer, so only the mean of many is a prediction. A state's shares are as the DFT code divides it among the atoms, and another division would give other shares.", "zero_of_the_shifts": "The blank only adds HfO₂ to HfO₂, which should shift nothing, yet its vacuum step lies 0.26 ± 0.05 V from that of the stack with no layer, for an unknown cause. So the zero of these shifts is unsure by about that much, and those from the blank were mostly more negative than the measured ones.", "threshold_shift_of_all_cells_V": {"mean": -1.043, "standard_error": 0.072, "cells": 125, "mean_from_the_stack_with_no_layer": -0.776}, "r2SCAN": {"vacuum_step_hafnia_less_silica_eV": -0.646, "slab_gap_eV": 2.508, "highest_filled_state_shares": {"Si": 0.01, "O": 0.56, "Hf": 0.02, "Tl": 0.4, "Sc": 0.0}, "lowest_empty_state_shares": {"Si": 0.28, "O": 0.39, "Hf": 0.0, "Tl": 0.34, "Sc": 0.0}, "threshold_shift_V": -1.048, "largest_force_left_eV_per_angstrom": 0.079, "dopants": {"Sc": {"effective_coordination_number": 4.07, "oxygen_bond_angstrom": 2.017, "share_of_its_oxygens_on_Si": 0.29, "share_of_its_oxygens_on_Hf": 0.71}, "Tl": {"effective_coordination_number": 2.71, "oxygen_bond_angstrom": 2.511, "share_of_its_oxygens_on_Si": 0.42, "share_of_its_oxygens_on_Hf": 0.58}}, "Si_O_Si_bridges": 44, "oxygens_on_one_Si": 7, "O_O_bonds": 0}, "structure_from_the_learned_potentials": {"cell_angstrom": [10.5, 10.5, 29.0], "elements": "Si O O O O O Si O O O O O Si Si O Si O O O Si O O O Si O Si Si Si O O Si Si O Si Si Si O O O Si Si O Si O O Si O O O O O Si O Si O O O O Si O Si O Si O O O O O O O O O O O O O O O Hf Hf O O O O O Hf Hf Hf Hf O O O O O O O Hf O Hf Hf O Hf O Hf Hf O O O O O Hf O O O O O O Hf O O O Hf O O Hf Hf O Hf O O Hf O Hf Hf O Hf O O O O O O Hf Hf Tl O Tl O Sc Tl O O Tl O Tl Tl O Sc", "tags": "11011111001111111000010010000111011000100000100000101010101000101110011111122212122121211121221121222221222111211212211212111112221221221112221111111111111111", "positions_angstrom": [[10.016, 1.286, 11.711], [1.947, 6.845, 12.511], [5.498, 1.942, 7.835], [4.52, 7.466, 12.598], [8.82, 2.278, 12.195], [3.221, 7.734, 10.412], [2.365, 6.674, 9.481], [0.789, 0.454, 15.398], [8.62, 5.064, 6.735], [3.021, 6.167, 8.041], [4.345, 2.028, 12.585], [8.114, 4.77, 11.712], [3.049, 7.993, 12.068], [7.606, 3.293, 12.182], [3.671, 4.935, 12.349], [6.257, 4.287, 14.731], [5.836, 5.755, 11.058], [2.45, 4.68, 5.832], [6.457, 4.384, 8.064], [3.416, 8.642, 6.296], [3.221, 0.674, 7.475], [8.063, 5.88, 9.352], [1.993, 8.897, 7.092], [6.089, 3.212, 7.013], [2.491, 3.032, 14.157], [8.752, 9.887, 7.357], [2.376, 6.126, 6.527], [6.188, 8.374, 7.847], [5.011, 3.895, 6.009], [4.146, 1.646, 9.976], [2.116, 5.308, 11.99], [5.201, 1.604, 11.271], [9.232, 0.253, 6.058], [7.465, 6.0, 10.871], [0.972, 3.05, 13.596], [0.744, 7.982, 7.619], [3.233, 3.182, 7.828], [9.786, 8.64, 7.53], [1.004, 7.508, 9.139], [7.53, 5.58, 7.851], [8.826, 3.444, 6.636], [0.48, 1.343, 7.675], [0.002, 1.269, 6.116], [3.533, 9.895, 5.266], [2.008, 5.363, 10.364], [3.462, 3.5, 6.228], [7.404, 2.807, 6.165], [4.726, 8.61, 7.229], [8.807, 0.345, 8.677], [3.287, 2.171, 5.322], [5.792, 5.562, 13.794], [3.953, 1.818, 8.377], [0.78, 1.735, 12.66], [2.821, 0.724, 5.869], [0.982, 4.389, 12.64], [9.991, 2.781, 5.709], [6.395, 2.735, 11.218], [9.069, 2.975, 8.178], [4.983, 5.906, 12.435], [6.768, 6.92, 7.429], [9.789, 1.638, 8.736], [0.836, 6.633, 6.689], [3.944, 2.382, 14.09], [7.237, 9.408, 7.183], [2.634, 9.361, 12.726], [10.391, 1.809, 10.196], [0.03, 3.116, 14.889], [3.229, 7.18, 5.615], [1.272, 0.677, 5.355], [7.708, 7.514, 11.388], [7.16, 3.373, 13.747], [5.813, 0.136, 11.513], [1.324, 7.607, 18.404], [8.98, 5.383, 20.11], [9.614, 0.737, 17.751], [10.123, 5.335, 23.685], [2.066, 5.34, 23.724], [7.634, 3.592, 21.916], [0.402, 2.011, 16.556], [0.918, 0.085, 23.305], [9.16, 6.723, 17.982], [10.16, 3.584, 21.728], [2.067, 8.834, 23.724], [0.93, 4.915, 19.288], [4.867, 5.346, 23.666], [10.45, 0.33, 19.573], [3.498, 8.839, 22.19], [9.812, 3.598, 19.568], [2.509, 3.429, 19.139], [2.139, 2.649, 17.265], [4.869, 1.846, 23.668], [3.78, 8.849, 20.013], [10.16, 7.086, 21.728], [4.908, 7.091, 21.707], [8.91, 1.775, 20.096], [1.555, 10.332, 18.702], [8.751, 5.342, 22.212], [3.986, 7.264, 17.853], [8.75, 1.842, 22.212], [0.918, 7.087, 23.306], [7.636, 7.094, 21.916], [6.158, 0.094, 23.3], [4.867, 8.844, 23.664], [2.821, 8.986, 18.026], [0.919, 3.586, 23.307], [2.38, 0.086, 21.906], [4.907, 3.59, 21.711], [3.897, 1.046, 15.022], [9.573, 10.286, 11.796], [3.706, 5.128, 20.048], [6.16, 3.593, 23.299], [9.506, 3.274, 17.588], [6.373, 8.557, 19.858], [7.307, 5.344, 23.729], [4.341, 0.036, 17.93], [2.382, 3.59, 21.909], [10.123, 8.843, 23.684], [7.928, 8.567, 18.239], [6.198, 1.707, 19.671], [2.069, 1.836, 23.724], [8.289, 8.919, 16.355], [6.16, 7.094, 23.296], [7.431, 3.607, 18.835], [4.893, 3.385, 14.982], [5.036, 7.046, 19.51], [7.578, 5.402, 17.91], [0.876, 2.251, 19.64], [3.499, 1.839, 22.192], [7.31, 1.846, 23.734], [7.632, 0.096, 21.918], [5.484, 3.597, 19.736], [7.307, 8.845, 23.73], [3.498, 5.341, 22.192], [5.406, 10.344, 19.64], [2.379, 7.089, 21.905], [8.75, 8.845, 22.21], [9.435, 8.83, 19.764], [4.419, 3.5, 18.057], [3.635, 2.11, 20.129], [4.906, 0.092, 21.711], [10.127, 1.836, 23.68], [10.158, 0.083, 21.725], [10.472, 6.819, 19.546], [7.771, 1.725, 18.135], [10.331, 7.957, 15.803], [6.556, 7.131, 17.785], [5.407, 7.996, 15.663], [7.107, 10.351, 18.412], [2.378, 10.172, 14.606], [7.833, 0.26, 14.737], [2.749, 8.91, 16.016], [6.281, 5.482, 19.582], [9.82, 8.145, 12.522], [6.518, 1.814, 16.619], [6.351, 9.019, 10.325], [2.366, 5.826, 16.689], [6.932, 4.846, 16.072], [4.57, 1.816, 16.901]]}, "structure_after_r2SCAN": {"cell_angstrom": [10.5, 10.5, 29.0], "elements": "Si O O O O O Si O O O O O Si Si O Si O O O Si O O O Si O Si Si Si O O Si Si O Si Si Si O O O Si Si O Si O O Si O O O O O Si O Si O O O O Si O Si O Si O O O O O O O O O O O O O O O Hf Hf O O O O O Hf Hf Hf Hf O O O O O O O Hf O Hf Hf O Hf O Hf Hf O O O O O Hf O O O O O O Hf O O O Hf O O Hf Hf O Hf O O Hf O Hf Hf O Hf O O O O O O Hf Hf Tl O Tl O Sc Tl O O Tl O Tl Tl O Sc", "tags": "11011111001111111000010010000111011000100000100000101010101000101110011111122212122121211121221121222221222111211212211212111112221221221112221111111111111111", "positions_angstrom": [[10.031, 1.144, 11.614], [1.91, 6.652, 12.478], [5.498, 1.942, 7.835], [4.483, 7.236, 12.595], [8.817, 2.084, 12.137], [3.231, 7.564, 10.4], [2.314, 6.586, 9.467], [0.706, 0.143, 15.202], [8.62, 5.064, 6.735], [3.021, 6.167, 8.041], [4.37, 1.899, 12.519], [8.097, 4.594, 11.658], [3.034, 7.783, 12.045], [7.604, 3.098, 12.096], [3.609, 4.74, 12.211], [6.214, 3.997, 14.646], [5.808, 5.566, 11.012], [2.45, 4.68, 5.832], [6.457, 4.384, 8.064], [3.416, 8.642, 6.296], [3.221, 0.674, 7.475], [8.059, 5.857, 9.359], [1.993, 8.897, 7.092], [6.089, 3.212, 7.013], [2.484, 2.85, 14.06], [8.752, 9.887, 7.357], [2.376, 6.126, 6.527], [6.188, 8.374, 7.847], [5.011, 3.895, 6.009], [4.136, 1.548, 9.951], [2.048, 5.125, 11.909], [5.21, 1.458, 11.218], [9.232, 0.253, 6.058], [7.431, 5.85, 10.873], [0.962, 2.839, 13.521], [0.744, 7.982, 7.619], [3.233, 3.182, 7.828], [9.786, 8.64, 7.53], [0.991, 7.483, 9.134], [7.53, 5.58, 7.851], [8.826, 3.444, 6.636], [0.48, 1.343, 7.675], [0.002, 1.269, 6.116], [3.533, 9.895, 5.266], [1.891, 5.256, 10.288], [3.462, 3.5, 6.228], [7.404, 2.807, 6.165], [4.726, 8.61, 7.229], [8.807, 0.345, 8.677], [3.287, 2.171, 5.322], [5.715, 5.285, 13.738], [3.953, 1.818, 8.377], [0.786, 1.52, 12.59], [2.821, 0.724, 5.869], [0.934, 4.179, 12.557], [9.991, 2.781, 5.709], [6.421, 2.557, 11.095], [9.069, 2.975, 8.178], [4.93, 5.678, 12.378], [6.768, 6.92, 7.429], [9.789, 1.638, 8.736], [0.836, 6.633, 6.689], [3.906, 2.143, 14.019], [7.237, 9.408, 7.183], [2.618, 9.178, 12.623], [10.426, 1.82, 10.17], [0.025, 2.869, 14.812], [3.229, 7.18, 5.615], [1.272, 0.677, 5.355], [7.617, 7.353, 11.458], [7.104, 3.116, 13.635], [5.79, -0.018, 11.477], [1.328, 7.158, 18.199], [8.956, 4.94, 19.882], [9.584, 0.32, 17.555], [10.116, 4.884, 23.483], [2.059, 4.89, 23.522], [7.627, 3.141, 21.714], [0.372, 1.648, 16.416], [0.911, -0.366, 23.103], [9.186, 6.309, 17.795], [10.154, 3.133, 21.526], [2.06, 8.383, 23.522], [0.926, 4.477, 19.104], [4.861, 4.896, 23.464], [10.424, -0.118, 19.364], [3.492, 8.388, 21.988], [9.824, 3.152, 19.391], [2.503, 3.005, 18.952], [2.142, 2.233, 17.072], [4.862, 1.395, 23.466], [3.766, 8.403, 19.811], [10.153, 6.635, 21.526], [4.902, 6.64, 21.505], [8.896, 1.334, 19.897], [1.52, 9.898, 18.468], [8.744, 4.891, 22.01], [4.003, 6.845, 17.635], [8.744, 1.391, 22.01], [0.912, 6.636, 23.104], [7.629, 6.643, 21.714], [6.152, -0.356, 23.098], [4.861, 8.393, 23.462], [2.802, 8.548, 17.841], [0.913, 3.135, 23.105], [2.373, -0.364, 21.704], [4.901, 3.139, 21.509], [3.828, 0.765, 14.874], [9.605, 10.137, 11.517], [3.697, 4.686, 19.853], [6.154, 3.142, 23.097], [9.456, 2.868, 17.426], [6.376, 8.128, 19.692], [7.301, 4.893, 23.527], [4.334, -0.413, 17.731], [2.376, 3.139, 21.707], [10.116, 8.392, 23.482], [7.932, 8.143, 18.076], [6.166, 1.265, 19.456], [2.063, 1.385, 23.522], [8.285, 8.484, 16.179], [6.154, 6.643, 23.094], [7.373, 3.166, 18.642], [4.865, 3.102, 14.933], [5.039, 6.613, 19.312], [7.605, 4.987, 17.815], [0.869, 1.803, 19.417], [3.493, 1.388, 21.99], [7.304, 1.395, 23.532], [7.626, -0.355, 21.716], [5.47, 3.171, 19.548], [7.301, 8.394, 23.528], [3.492, 4.89, 21.99], [5.396, 9.902, 19.445], [2.373, 6.638, 21.703], [8.744, 8.394, 22.008], [9.444, 8.395, 19.576], [4.407, 3.092, 17.871], [3.625, 1.672, 19.923], [4.9, -0.359, 21.509], [10.121, 1.385, 23.478], [10.152, -0.368, 21.523], [10.492, 6.37, 19.351], [7.737, 1.301, 17.946], [10.313, 7.425, 15.645], [6.57, 6.704, 17.643], [5.483, 7.738, 15.544], [7.093, 9.914, 18.222], [2.332, 9.868, 14.513], [7.841, -0.122, 14.644], [2.69, 8.522, 15.833], [6.282, 5.056, 19.451], [9.843, 8.074, 12.411], [6.499, 1.348, 16.412], [6.387, 8.861, 10.333], [2.488, 5.435, 16.349], [6.939, 4.491, 15.968], [4.548, 1.394, 16.768]]}, "run_times": ["melt and quench of 2 cells with the learned potential PET-MAD, 64 runs (158 atoms): 2,250 to 5,019 s each on 4 vCPUs (AMD EPYC, Intel Xeon).", "r²SCAN relaxation, 125 runs (158 atoms): 89 to 966 s each on 16 vCPUs (AMD EPYC, Intel Xeon).", "HSE06 single point, 4 runs (158 atoms): 521 to 695 s each on 16 vCPUs (AMD EPYC, Intel Xeon)."]}